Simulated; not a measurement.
{"formula": "Sr2Mg17", "space_group": "P6_3/mmc", "property": "phonon spectrum", "method": {"name": "harmonic phonons by finite displacements in r²SCAN", "program": "The DFT code for the forces and phonopy 4.13 for the interpolation, with our own scripts for the force constants and sums", "known_error": "In our tests on crystals that r²SCAN makes metals without moments, the entropy at 298 K was typically 2% from the measured one and at worst 13% too low (13 crystals), the highest optical frequency at Γ, without any longitudinal shift, typically 4% and at worst 14% (14), and the zone's boundary wasn't tested."}, "notes": ["The force constants are from frozen waves at 4 distinct wavevectors, on a superlattice that is at least 20 Å across.", "The k-mesh stands for a supercell 36 Å across, and not the 48 or more that we aim at in a metal, to keep within our limits on one calculation's memory and time.", "The electrons are smeared by 0.15 eV, which weakens any anomaly that comes from the Fermi surface.", "The sums over the modes are given whether or not the crystal survives to each temperature, and leave out anharmonicity, thermal expansion and the electrons' part.", "The k-points can move a metal's low modes far: in our tests a denser mesh raised one by half in one metal, and made a large imaginary one real in another.", "An instability that the Fermi surface causes between the calculated wavevectors could be missed, as could a weak one to a uniform strain.", "The Debye temperature is that of a Debye spectrum with the same mean frequency, and can lie far from the usual one, which rests on the sound waves.", "The dispersion's lines are in the reciprocal axes of the conventional cell, and run from Γ up to the wave that doubles the primitive cell. A point with * is interpolated, which is least sure for the lowest branches, and can make a real mode imaginary. Only the lowest and the highest modes are listed, and … stands for the rest."], "values": {"has_imaginary_modes": false, "highest_frequency_cm-1": 316, "optical_frequencies_at_gamma_cm-1": [59, 66, 76, 76, 77, 77, 80, 80, 84, 90, 90, 100, 101, 103, 103, 104, 104, 106, 106, 107, 107, 109, 115, 115, 118, 120, 120, 125, 125, 126, 126, 129, 129, 133, 133, 134, 134, 139, 142, 145, 145, 148, 151, 151, 152, 152, 162, 162, 164, 164, 164, 165, 165, 168, 168, 169, 172, 174, 175, 175, 176, 176, 177, 177, 179, 180, 181, 182, 187, 189, 189, 191, 191, 192, 192, 196, 201, 201, 203, 203, 206, 209, 217, 217, 221, 224, 225, 225, 232, 232, 233, 233, 234, 236, 236, 251, 251, 256, 258, 258, 260, 260, 266, 266, 267, 267, 274, 277, 277, 302, 316], "frequencies_at_zone_boundary_cm-1": {"A": [50, 50, 50, 50, 60, 60, 75, 75, 75, 75, 89, 89, 100, 100, 100, 100, 101, 101, 101, 101, 104, 104, 109, 109, 116, 116, 116, 116, 122, 122, 128, 128, 128, 128, 135, 135, 137, 137, 138, 138, 138, 138, 138, 138, 146, 146, 146, 146, 152, 152, 152, 152, 165, 165, 165, 165, 166, 166, 166, 166, 167, 167, 176, 176, 176, 176, 177, 177, 184, 184, 186, 186, 188, 188, 192, 192, 192, 192, 195, 195, 209, 209, 212, 212, 212, 212, 224, 224, 224, 224, 224, 224, 235, 235, 235, 235, 236, 236, 248, 248, 248, 248, 262, 262, 269, 269, 269, 269, 272, 272, 272, 272, 310, 310], "M": [54, 55, 59, 59, 61, 74, 79, 80, 82, 84, 85, 85, 92, 96, 96, 97, 99, 100, 100, 101, 102, 104, 105, 106, 111, 111, 113, 115, 115, 116, 119, 121, 125, 125, 128, 128, 133, 135, 138, 140, 141, 144, 144, 145, 148, 149, 150, 151, 153, 155, 155, 160, 160, 161, 162, 164, 166, 166, 168, 169, 171, 172, 173, 175, 176, 179, 179, 181, 183, 184, 184, 184, 186, 189, 194, 196, 200, 205, 206, 206, 206, 209, 211, 212, 214, 217, 219, 222, 222, 223, 224, 225, 227, 227, 230, 231, 238, 238, 239, 240, 246, 247, 250, 252, 254, 269, 269, 271, 277, 288, 288, 288, 300, 301], "L": [58, 58, 71, 71, 71, 71, 80, 80, 82, 82, 87, 87, 91, 91, 94, 94, 97, 97, 99, 99, 103, 103, 111, 111, 114, 114, 118, 118, 123, 123, 126, 126, 130, 130, 130, 130, 132, 132, 132, 132, 140, 140, 144, 144, 145, 145, 147, 147, 155, 155, 156, 156, 159, 159, 160, 160, 162, 162, 164, 164, 165, 165, 168, 168, 175, 175, 178, 178, 182, 182, 184, 184, 192, 192, 199, 199, 205, 205, 206, 206, 209, 209, 213, 213, 216, 216, 222, 222, 224, 224, 224, 224, 225, 225, 229, 229, 238, 238, 240, 240, 243, 243, 260, 260, 261, 261, 263, 263, 283, 283, 295, 295, 296, 296]}, "dispersion_cm-1": {"(ζ, 0, 0)": {"ζ = 0": [0, 0, 0, 59, 66, 76, 76, 77, 77, 80, 80, 84, 90, 90, 100, 101, 103, 103, 104, 104, 106, 106, 107, 107, 109, "…", 267, 267, 274, 277, 277, 302, 316], "ζ = 1/4*": [29, 32, 51, 59, 65, 75, 78, 79, 80, 80, 80, 83, 95, 99, 100, "…", 274, 284, 287, 299, 311], "ζ = 1/2": [54, 55, 59, 59, 61, 74, 79, 80, 82, 83, 85, 85, 92, 96, 96, 97, 99, "…", 288, 288, 289, 300, 301]}, "(ζ, ζ, 0)": {"ζ = 0": [0, 0, 0, 59, 66, 76, 76, 77, 77, 80, 80, 84, 90, 90, 100, 101, 103, 103, 104, 104, 106, 106, 107, 107, 109, "…", 267, 267, 274, 277, 277, 302, 316], "ζ = 1/3*": [58, 59, 63, 63, 65, 65, 69, 82, 82, 84, 84, 85, 92, 92, 99, 99, 99, 99, 101, 101, 103, 106, 106, "…", 270, 270, 285, 285, 285, 296, 297, 297], "ζ = 1/2": [54, 55, 59, 59, 61, 74, 79, 80, 82, 83, 85, 85, 92, 96, 96, 97, 99, "…", 288, 288, 289, 300, 301]}, "(0, 0, ζ)": {"ζ = 0": [0, 0, 0, 59, 66, 76, 76, 77, 77, 80, 80, 84, 90, 90, 100, 101, 103, 103, 104, 104, 106, 106, 107, 107, 109, "…", 267, 267, 274, 277, 277, 302, 316], "ζ = 1/4*": [26, 26, 45, 60, 69, 69, 69, 75, 75, 76, 76, 88, 96, 96, 101, 101, 101, 101, 101, 103, 104, 104, 107, 112, 112, "…", 269, 269, 271, 275, 275, 304, 314], "ζ = 1/2": [50, 50, 50, 50, 60, 60, 75, 75, 75, 75, 89, 89, 99, 99, 99, 99, 101, 101, 101, 101, 104, 104, 109, 109, 116, 116, 116, 116, 122, 122, 128, 128, 128, 128, 135, 135, 137, 137, 138, 138, 138, 138, 138, 138, "…", 248, 248, 248, 248, 262, 262, 269, 269, 269, 269, 272, 272, 272, 272, 310, 310]}}, "density_of_states": {"bin_width_cm-1": 20, "percent_of_modes": [0, 0, 2, 5, 8, 10, 10, 11, 13, 8, 8, 10, 5, 4, 3, 1]}, "mean_frequency_cm-1": 168, "mean_frequency_by_element_cm-1": {"Sr": 86, "Mg": 177}, "debye_temperature_of_the_mean_frequency_K": 322, "widest_gap_cm-1": 0, "zero_point_energy_meV_per_atom": 31.2, "vibrational_free_energy_meV_per_atom": {"50 K": 31, "100 K": 27, "200 K": 9, "298 K": -20, "600 K": -152, "1000 K": -387}, "vibrational_entropy_J_per_K_mol_atoms": {"50 K": 2.8, "100 K": 10.5, "200 K": 23.8, "298 K": 32.9, "600 K": 49.8, "1000 K": 62.4}, "isochoric_heat_capacity_J_per_K_mol_atoms": {"50 K": 6.6, "100 K": 15.7, "200 K": 21.9, "298 K": 23.5, "600 K": 24.6, "1000 K": 24.8}, "isochoric_specific_heat_at_298_K_J_per_g_K": 0.758, "mean_on_site_force_constant_N_per_m": {"Sr": 42, "Mg": 50}, "rms_displacement_along_one_axis_at_298_K_Å": {"Sr": 0.12, "Mg": 0.124}, "rms_displacement_along_one_axis_at_0_K_Å": {"Sr": 0.049, "Mg": 0.067}, "rms_displacement_by_axis_at_298_K_Å": {"Sr": {"c": 0.132, "perpendicular to c": 0.113}, "Mg": {"c": 0.12, "perpendicular to c": 0.126}}}, "structure": {"cell": {"a": 10.482, "c": 10.283}, "sites": [["Sr", "2b", 0, 0, 0.25], ["Sr", "2c", "1/3", "2/3", 0.25], ["Mg", "4f", "1/3", "2/3", 0.6026], ["Mg", "6g", 0.5, 0, 0], ["Mg", "12j", 0.3683, 0.0389, 0.25], ["Mg", "12k", 0.1656, 0.3312, 0.0201]], "relaxed_in": "r²SCAN", "starting_structure": "a measured one from the Crystallography Open Database"}, "ground_state": {"method": "r²SCAN", "program": "dft", "energy_above_hull_meV_per_atom": 0, "magnetic_order": "none"}, "notes_on_the_results": {"notes": ["The zone's boundary is listed only where a wave doubles the cell. The softest mode there has 64% of its kinetic energy on Mg and 36% on Sr, and moves the atoms mostly perpendicular to c.", "The spectrum has no gap wider than 6 cm⁻¹."]}, "run_times": {"this_property": ["r²SCAN single point, 58 runs: from 38 s (38 atoms, 48 k-points) to 8.0 min (76 atoms, 24 k-points) on 16 vCPUs, summing to 3.4 h.", "phonopy, phonon spectrum and thermal properties from given force constants (38 atoms): 3 s on 4 vCPUs (AMD EPYC).", "phonopy, phonon density of states from given force constants (38 atoms): 2 s on 4 vCPUs (AMD EPYC).", "phonopy, phonon dispersion from given force constants (38 atoms): 2 s on 4 vCPUs (AMD EPYC).", "Together these used 55 vCPU-hours."]}}